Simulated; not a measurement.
{"formula": "SrTiO3", "space_group": "R-3c", "property": "quasiparticle band gap", "method": {"name": "G₀W₀ from r²SCAN with the DFT code's correction for the incomplete basis, without phonons or spin–orbit coupling, but for the values that name the coupling", "program": "The DFT code, with the basis correction from", "known_error": "In our tests on 28 compounds of Ti, V or Cr, G₀W₀ from r²SCAN with the basis correction and the self-energy's diagonal alone missed 9 measured band gaps by 0.3 eV on average (by 6% in the median) and by 0.9 at worst, and was too wide in 7 and too narrow in 2. It lay from 0.27 eV below to 2.61 eV above the 19 measured optical gaps, which excitons can lower, and differed from them by 32% in the median. Spin–orbit coupling was included in 24 of those tests."}, "notes": ["For the gap with spin–orbit coupling, each band edge is moved as the coupling moves it in r²SCAN.", "Excitons absorb light below this gap: by some tens of meV in a covalent semiconductor, by up to several tenths of an eV in an oxide, and by 1 to 4 eV where molecular ions or separate groups, such as NO₂⁻ or VO₄³⁻, hold them.", "Coordinates of k are in the reciprocal axes of the conventional cell."], "caution": "Some of these results are doubtful; see the notes after them.", "structure": {"cell": {"a": 5.526, "c": 13.518}, "sites": [["Sr", "6a", 0, 0, 0.25], ["Ti", "6b", 0, 0, 0], ["O", "18e", 0.4815, 0, 0.25]], "relaxed_in": "r²SCAN", "starting_structure": "a calculated one from the Open Quantum Materials Database"}, "values": {"band_gap_eV": 3.52, "gap_type": "direct, or nearly so", "valence_top_at": "Γ", "conduction_bottom_at": "Γ", "least_direct_gap_eV": 3.52, "numerical_error_eV": 0.25, "quasiparticle_weight_at_valence_top": 0.74, "quasiparticle_weight_at_conduction_bottom": 0.75, "gap_between_the_same_states_in_r²SCAN_eV": 2.32, "gap_between_the_same_states_with_bare_exchange_eV": 14.5, "band_gap_with_spin_orbit_eV": 3.5, "least_direct_gap_with_spin_orbit_eV": 3.5}, "measured": ["The measured band gap is 3.25 eV, at an unstated temperature, for the crystal whose published structure has space group Pm-3m (quoted by Ricca and Aschauer, arXiv:2202.01073, 2022).", "The measured least direct gap is 3.77 eV, at 300 K, by spectroscopic ellipsometry, on a single crystal, for the crystal whose published structure has space group Pm-3m (Rössle et al., arXiv:1309.1245, 2013).", "A measured gap includes the effects of vibrations and of spin–orbit coupling, which usually narrow it, and an optical one is lower again by the exciton's binding. Where the gap is indirect, a value that isn't said to be direct or indirect may be the lowest direct gap.", "Measured on SrTiO3 (Pm-3m): band gap 3.2 eV (298 K).", "Measured on SrTiO3 (perovskite, Pm-3m): band gap 3.3 eV.", "Measured on SrTiO3 (Pm-3m): band gap 3.22 eV (ellipsometry).", "Measured on SrTiO3 (cubic perovskite): smallest direct gap 3.75 eV (298 K, Gamma-Gamma).", "Measured on SrTiO3 (perovskite, Pm-3m): smallest direct gap 3.75 eV (ellipsometry).", "Measured on SrTiO3 (cubic perovskite, Pm-3m): smallest direct gap 3.75 eV (Γ-Γ)."], "ground_state": {"method": "r²SCAN", "program": "dft", "energy_above_hull_meV_per_atom": 0, "band_gap_eV": 2.32, "magnetic_order": "none"}, "notes_on_the_results": {"notes": ["Other k-points, in another valley or along a flat band, lie so near an edge in energy that whether the gap is direct is too close to tell. Taken at face value, the valence band is 0.01 eV lower at a point near k = (0, 0.17, 0.33) than at Γ.", "On 64 k-points, with the screening and the empty bands cut off at 100 eV, G₀W₀'s gap is an unconverged 3.51 eV between the final edge states. Extrapolating the mesh, from 16 and 64 points, changes that by +0.02 eV. The DFT code's own correction for the incomplete basis, taken from two further runs on that finer mesh, one without it and one with it and with the program's own choice of bands and screening cutoff, changes it by −0.02 eV. The numerical error is about ±0.25 eV, mostly from the basis. The basis's share of that error isn't measured for this crystal, but is taken as 40% of the correction, and at least 0.25 eV.", "The compact d levels of Ti converge very slowly with the basis in GW, so where they form a band edge, the gap rests on the DFT code's correction for that basis, and may be off by a few tenths of an eV. Its accuracy isn't established for Ti, where the error may be larger.", "Spin–orbit coupling changes r²SCAN's gap by under 0.02 eV.", "As is usual, this G₀W₀ takes only the self-energy's diagonal, and linearises the quasiparticle equation. The weights Z are from the runs without the basis correction.", "The DFT code gives the quasiparticle levels and their correction for the basis, and our own scripts extrapolate them in k-points and interpolate them onto a denser mesh of k-points."]}, "run_times": {"this_property": ["G₀W₀@r²SCAN quasiparticle energies with their ground state, 2 runs (10 atoms, 311 bands, 100 eV screening cutoff): 8 s (16 k-points) and 30 s (4×4×4 k-mesh) on 4 vCPUs (AMD EPYC).", "r²SCAN single point with band energies (10 atoms, 4×4×4 k-mesh, bands at 7 k-points): 5 s on 4 vCPUs (AMD EPYC).", "G₀W₀@r²SCAN quasiparticle energies without the basis correction, with their ground state (10 atoms, 4×4×4 k-mesh, 311 bands, 100 eV screening cutoff): 80 s on 4 vCPUs (Intel Xeon).", "G₀W₀@r²SCAN quasiparticle energies with the basis correction, with their ground state (10 atoms, 4×4×4 k-mesh, 227 bands, 100 eV screening cutoff): 70 s on 4 vCPUs (Intel Xeon).", "r²SCAN+SOC single point with band energies (10 atoms, 4×4×4 k-mesh, with a search for the band edges over many further k-points): 5 s on 16 vCPUs (AMD EPYC).", "Together these used 14 vCPU-minutes."]}}